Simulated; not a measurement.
{"material": "amorphous SiO₂/largely crystalline HfO₂ with an oxide layer of 75% Ge and 25% Zr", "family": "dipole layers between amorphous silica and largely crystalline hafnia", "design": {"dopant": "Zr", "codopant": "Ge", "share": 75}, "added_cations_1e14_per_cm2": {"Ge": 5.44, "Zr": 1.81}, "method": "Learned potentials made this structure. NEP89 quenched the two films, and PET-MAD relaxed them, and then, with every mass set to 25 u, melted the middle of the stack at 5000 K, held it at 3200 K for 4.5 ps, cooled it to 1400 K in 9 ps and then to 100 K, and relaxed it. r²SCAN at 500 eV (PAW, Γ point, dipole correction) then relaxed it for up to 12 steps, towards 0.12 eV/Å. Atoms tagged 0 stayed where the potentials put them, and those tagged 2 moved as one body. The undoped stacks' and crystalline oxides' values were calculated beforehand in the DFT code, with the same PAW files. A threshold shift is the vacuum step of a blank, which is the same stack with a layer of HfO₂, less this stack's.", "check_against_measurements": "This method missed its check: for six elements, differences between mean shifts were 0.32 V off, where 0.25 was allowed and predicting no change gives 0.44. That supports a large change's direction, and not its size. The other quantities are unchecked. No measured shift was compared for Ge. No measured shift was compared for Zr.", "limits": "There is no silicon channel, gate metal or fixed charge, and the layer was put at the interface by hand. The potentials have no explicit long-range electrostatics. PET-MAD's energies favour large dipoles more than r²SCAN's do, so it probably exaggerates differences between layers. The slab's free faces can set its gap. The melt's height is fixed by an assumed volume for each oxide, which the added thickness mostly repeats.", "note": "This is one small glass. Its step scatters from glass to glass by 0.6 to 1.2 V, depending on the layer, so only the mean of many is a prediction. A state's shares are as the DFT code divides it among the atoms, and another division would give other shares.", "zero_of_the_shifts": "The blank only adds HfO₂ to HfO₂, which should shift nothing, yet its vacuum step lies 0.26 ± 0.05 V from that of the stack with no layer, for an unknown cause. So the zero of these shifts is unsure by about that much, and those from the blank were mostly more negative than the measured ones. This layer's mean shift is negative from the blank and positive from the stack with no layer, so the calculation doesn't show which way it moves a threshold.", "threshold_shift_of_all_cells_V": {"mean": -0.076, "standard_error": 0.07, "cells": 124, "mean_from_the_stack_with_no_layer": 0.179}, "left_out_of_the_mean_because": "the gap was under 0.2 eV", "r2SCAN": {"vacuum_step_hafnia_less_silica_eV": -0.901, "slab_gap_eV": 0.019, "highest_filled_state_shares": {"Si": 0.0, "O": 0.94, "Hf": 0.03, "Zr": 0.0, "Ge": 0.03}, "lowest_empty_state_shares": {"Si": 0.02, "O": 0.47, "Hf": 0.01, "Zr": 0.0, "Ge": 0.5}, "threshold_shift_V": -1.121, "largest_force_left_eV_per_angstrom": 0.473, "dopants": {"Ge": {"effective_coordination_number": 4.06, "oxygen_bond_angstrom": 1.784, "share_of_its_oxygens_on_Si": 0.36, "share_of_its_oxygens_on_Hf": 0.68}, "Zr": {"effective_coordination_number": 4.78, "oxygen_bond_angstrom": 2.047, "share_of_its_oxygens_on_Si": 0.64, "share_of_its_oxygens_on_Hf": 0.64}}, "Si_O_Si_bridges": 39, "oxygens_on_one_Si": 19, "O_O_bonds": 0}, "structure_from_the_learned_potentials": {"cell_angstrom": [10.5, 10.5, 29.0], "elements": "Si O Si O Si O Si Si O O O Si O Si O O O Si O O O O Si O Si O O O O Si O O O O O O Si Si Si Si Si O O O O O Si O O O O O O O O O Si O O O Si Si O O O Si O Si O O Si Si O O Hf Hf O O Hf O Hf O O O O Hf Hf O Hf O Hf O O Hf O O O O O Hf O Hf O O O O Hf O O O O Hf O O Hf O O Hf Hf O O Hf O Hf Hf O Hf O O O Hf O O O Hf O O O O O O Hf Hf O O O Zr Ge Ge O O O Ge O Zr O Ge O O O O O Ge O O Ge O O", "tags": "010100001111110111111101100110010010111010000111100000100001010011010010121221122121122112221112211121211111221211112211122212121221221222121222111111111111111111111111", "positions_angstrom": [[3.743, 9.258, 7.198], [5.56, 4.161, 10.492], [0.996, 9.025, 6.356], [4.816, 1.682, 10.881], [5.669, 6.847, 7.364], [3.729, 0.395, 7.412], [1.188, 6.043, 6.037], [9.689, 3.949, 5.806], [5.199, 1.331, 13.422], [8.618, 0.93, 14.869], [3.661, 5.613, 15.262], [8.737, 1.332, 9.281], [1.295, 7.324, 9.835], [1.715, 4.145, 10.683], [6.398, 7.084, 8.789], [8.301, 6.398, 13.757], [8.975, 3.514, 17.929], [4.06, 6.595, 16.599], [0.435, 4.5, 9.738], [8.952, 0.261, 10.478], [2.743, 7.602, 16.102], [1.467, 2.959, 11.729], [3.985, 4.706, 6.158], [9.776, 2.27, 12.721], [5.884, 1.135, 12.005], [5.349, 4.508, 5.233], [6.988, 3.467, 7.066], [8.877, 2.727, 10.121], [3.067, 10.358, 12.795], [10.188, 5.199, 8.471], [9.614, 4.097, 7.433], [7.231, 2.026, 12.017], [8.946, 6.193, 8.756], [3.477, 3.138, 6.397], [2.017, 5.493, 11.543], [4.702, 2.614, 8.479], [7.888, 4.852, 13.644], [9.466, 7.35, 13.148], [4.532, 3.022, 10.014], [4.295, 1.884, 7.094], [0.716, 2.914, 13.166], [2.595, 9.152, 6.049], [4.532, 5.652, 7.409], [8.241, 4.316, 5.1], [0.747, 9.041, 7.967], [3.029, 3.658, 9.918], [1.244, 6.898, 11.388], [8.241, 8.379, 9.994], [10.164, 6.834, 11.756], [8.18, 1.117, 6.062], [0.695, 7.567, 5.69], [9.844, 1.242, 8.072], [0.072, 10.287, 5.868], [0.232, 5.026, 5.22], [1.658, 9.804, 10.501], [2.716, 5.594, 5.633], [6.854, 4.629, 5.915], [5.634, 1.477, 6.282], [7.288, 1.22, 8.473], [8.462, 4.316, 12.236], [9.772, 1.103, 6.42], [8.595, 2.795, 11.736], [5.046, 8.304, 6.861], [3.22, 8.6, 8.591], [7.24, 6.168, 10.995], [7.759, 6.884, 9.66], [6.85, 6.189, 6.425], [1.721, 8.762, 9.251], [0.929, 5.877, 7.648], [10.278, 2.436, 5.622], [1.824, 9.596, 12.161], [7.044, 1.832, 6.977], [10.336, 1.605, 16.563], [2.942, 3.034, 21.887], [5.231, 1.405, 17.625], [1.694, 6.526, 23.473], [5.797, 4.781, 23.897], [6.944, 4.636, 19.824], [8.285, 10.119, 19.701], [0.547, 4.777, 23.9], [1.694, 3.029, 23.473], [8.419, 3.983, 14.914], [8.192, 3.028, 21.888], [3.673, 3.009, 14.946], [6.482, 6.878, 18.811], [9.606, 8.277, 22.369], [6.944, 3.029, 23.474], [3.978, 4.696, 20.319], [3.135, 2.705, 19.682], [0.549, 8.277, 23.894], [4.356, 8.281, 22.369], [5.471, 10.03, 22.084], [7.104, 1.427, 18.747], [8.447, 2.429, 16.094], [4.343, 1.334, 20.316], [0.549, 1.279, 23.896], [8.191, 6.532, 21.887], [9.24, 1.371, 20.296], [0.508, 9.937, 13.031], [10.47, 0.198, 14.827], [2.99, 4.782, 23.845], [8.262, 6.515, 19.759], [0.22, 6.525, 22.084], [6.345, 2.596, 16.273], [3.625, 6.364, 18.246], [3.163, 1.494, 17.835], [1.192, 0.91, 17.886], [6.568, 9.171, 19.893], [0.222, 3.029, 22.083], [2.94, 10.028, 21.886], [9.406, 6.917, 18.056], [9.606, 4.777, 22.37], [9.452, 4.827, 20.144], [0.821, 5.28, 16.628], [3.429, 9.414, 16.744], [2.215, 9.514, 18.308], [8.241, 1.282, 23.845], [1.693, 10.027, 23.47], [0.256, 4.658, 18.382], [3.81, 8.261, 20.206], [7.712, 9.151, 17.64], [9.607, 1.28, 22.37], [5.798, 1.279, 23.899], [6.942, 6.53, 23.472], [5.216, 4.074, 15.258], [2.991, 8.279, 23.844], [5.255, 5.135, 18.846], [2.99, 1.281, 23.838], [4.943, 9.937, 18.15], [8.238, 4.78, 23.842], [4.356, 4.78, 22.37], [4.747, 3.251, 18.395], [8.242, 8.28, 23.845], [8.19, 10.031, 21.888], [8.111, 2.97, 19.659], [5.47, 3.03, 22.085], [2.941, 6.53, 21.887], [5.799, 8.282, 23.896], [5.395, 5.405, 16.803], [0.218, 10.028, 22.084], [9.077, 8.269, 20.311], [4.358, 1.279, 22.368], [6.944, 10.029, 23.474], [5.47, 6.531, 22.082], [10.006, 9.957, 18.435], [6.246, 4.718, 13.654], [3.416, 1.125, 14.351], [8.043, 9.496, 11.31], [6.094, 8.569, 18.279], [8.661, 8.747, 12.779], [0.838, 4.358, 13.882], [6.429, 10.12, 11.618], [2.372, 9.668, 20.117], [10.021, 9.019, 15.87], [1.51, 5.921, 14.967], [1.922, 0.027, 15.878], [2.536, 6.913, 20.021], [1.244, 2.969, 18.684], [1.707, 0.824, 19.967], [1.329, 1.77, 14.12], [1.481, 5.621, 19.603], [1.353, 8.235, 20.4], [5.517, 5.714, 11.424], [0.198, 7.191, 14.198], [5.082, 7.953, 16.747], [9.428, 8.59, 17.408], [4.573, 0.373, 15.866], [2.082, 7.963, 12.267]]}, "structure_after_r2SCAN": {"cell_angstrom": [10.5, 10.5, 29.0], "elements": "Si O Si O Si O Si Si O O O Si O Si O O O Si O O O O Si O Si O O O O Si O O O O O O Si Si Si Si Si O O O O O Si O O O O O O O O O Si O O O Si Si O O O Si O Si O O Si Si O O Hf Hf O O Hf O Hf O O O O Hf Hf O Hf O Hf O O Hf O O O O O Hf O Hf O O O O Hf O O O O Hf O O Hf O O Hf Hf O O Hf O Hf Hf O Hf O O O Hf O O O Hf O O O O O O Hf Hf O O O Zr Ge Ge O O O Ge O Zr O Ge O O O O O Ge O O Ge O O", "tags": "010100001111110111111101100110010010111010000111100000100001010011010010121221122121122112221112211121211111221211112211122212121221221222121222111111111111111111111111", "positions_angstrom": [[3.743, 9.258, 7.198], [5.522, 4.167, 10.405], [0.996, 9.025, 6.356], [4.729, 1.705, 10.901], [5.669, 6.847, 7.364], [3.729, 0.395, 7.412], [1.188, 6.043, 6.037], [9.689, 3.949, 5.806], [5.076, 1.65, 13.462], [8.384, 0.9, 14.589], [3.66, 5.49, 14.862], [8.725, 1.342, 9.259], [1.296, 7.312, 9.828], [1.671, 4.165, 10.716], [6.398, 7.084, 8.789], [8.288, 6.362, 13.762], [8.684, 3.366, 17.715], [4.022, 6.39, 16.249], [0.404, 4.515, 9.763], [8.876, 0.332, 10.526], [2.624, 7.414, 15.778], [1.447, 2.936, 11.721], [3.985, 4.706, 6.158], [9.675, 2.221, 12.598], [5.789, 1.23, 12.078], [5.349, 4.508, 5.233], [6.988, 3.467, 7.066], [8.814, 2.774, 10.045], [3.015, 10.421, 12.711], [10.188, 5.199, 8.471], [9.614, 4.097, 7.433], [7.092, 2.18, 11.948], [8.946, 6.193, 8.756], [3.477, 3.138, 6.397], [1.98, 5.505, 11.594], [4.702, 2.614, 8.479], [7.774, 4.884, 13.508], [9.443, 7.349, 13.134], [4.438, 2.992, 9.989], [4.295, 1.884, 7.094], [0.593, 2.85, 13.106], [2.595, 9.152, 6.049], [4.532, 5.652, 7.409], [8.241, 4.316, 5.1], [0.747, 9.041, 7.967], [2.999, 3.716, 9.936], [1.207, 6.918, 11.387], [8.178, 8.46, 10.014], [10.107, 6.855, 11.711], [8.18, 1.117, 6.062], [0.695, 7.567, 5.69], [9.844, 1.242, 8.072], [0.072, 10.287, 5.868], [0.232, 5.026, 5.22], [1.631, 9.825, 10.446], [2.716, 5.594, 5.633], [6.854, 4.629, 5.915], [5.634, 1.477, 6.282], [7.288, 1.22, 8.473], [8.439, 4.347, 12.149], [9.772, 1.103, 6.42], [8.523, 2.806, 11.645], [5.046, 8.304, 6.861], [3.22, 8.6, 8.591], [7.247, 6.287, 11.013], [7.781, 6.969, 9.603], [6.85, 6.189, 6.425], [1.72, 8.75, 9.234], [0.929, 5.877, 7.648], [10.278, 2.436, 5.622], [1.776, 9.623, 12.095], [7.044, 1.832, 6.977], [10.001, 1.4, 16.413], [2.588, 2.867, 21.721], [4.91, 1.209, 17.562], [1.339, 6.359, 23.308], [5.442, 4.614, 23.731], [6.644, 4.465, 19.609], [7.977, 9.987, 19.539], [0.192, 4.61, 23.734], [1.339, 2.862, 23.307], [7.694, 3.88, 14.75], [7.837, 2.861, 21.722], [3.472, 2.929, 15.063], [6.142, 6.7, 18.653], [9.251, 8.109, 22.203], [6.589, 2.862, 23.308], [3.666, 4.526, 20.123], [2.816, 2.576, 19.525], [0.195, 8.11, 23.728], [4.001, 8.114, 22.203], [5.116, 9.863, 21.918], [6.809, 1.24, 18.626], [8.13, 2.25, 15.946], [4.013, 1.166, 20.112], [0.194, 1.112, 23.73], [7.836, 6.365, 21.721], [8.941, 1.214, 20.113], [0.415, 9.92, 12.906], [10.217, 0.068, 14.694], [2.635, 4.615, 23.68], [7.916, 6.297, 19.587], [-0.135, 6.358, 21.918], [6.092, 2.31, 16.177], [3.45, 6.057, 17.755], [2.848, 1.305, 17.674], [0.897, 0.759, 17.742], [6.235, 8.978, 19.743], [-0.133, 2.862, 21.917], [2.586, 9.861, 21.72], [9.068, 6.739, 17.87], [9.252, 4.61, 22.204], [9.158, 4.651, 19.953], [0.617, 5.149, 16.449], [3.127, 9.183, 16.609], [1.871, 9.318, 18.159], [7.886, 1.115, 23.679], [1.338, 9.86, 23.305], [-0.043, 4.516, 18.173], [3.368, 8.06, 20.009], [7.405, 9.009, 17.503], [9.252, 1.112, 22.204], [5.444, 1.112, 23.733], [6.588, 6.363, 23.306], [5.166, 3.818, 15.008], [2.636, 8.112, 23.678], [4.912, 4.945, 18.608], [2.636, 1.114, 23.673], [4.608, 9.701, 18.029], [7.883, 4.613, 23.676], [4.001, 4.613, 22.204], [4.434, 3.063, 18.212], [7.887, 8.112, 23.68], [7.836, 9.863, 21.722], [7.824, 2.826, 19.496], [5.115, 2.862, 21.919], [2.586, 6.362, 21.721], [5.444, 8.115, 23.73], [5.37, 5.138, 16.485], [-0.137, 9.861, 21.918], [8.685, 8.095, 20.115], [4.004, 1.112, 22.202], [6.59, 9.862, 23.309], [5.115, 6.364, 21.916], [9.694, 9.78, 18.282], [6.087, 4.925, 13.167], [3.19, 1.086, 14.368], [7.982, 9.567, 11.361], [5.805, 8.371, 18.086], [8.584, 8.725, 12.788], [0.571, 4.299, 13.784], [6.384, 10.206, 11.779], [2.006, 9.539, 19.964], [9.597, 8.91, 15.685], [1.441, 5.812, 14.858], [1.628, -0.156, 15.757], [2.015, 6.837, 20.046], [0.944, 2.841, 18.495], [1.355, 0.688, 19.804], [1.15, 1.712, 14.091], [1.203, 5.548, 19.325], [0.896, 8.174, 20.35], [5.79, 5.474, 11.475], [0.198, 7.185, 14.13], [4.936, 7.795, 16.496], [9.107, 8.428, 17.258], [4.293, 0.157, 15.752], [2.058, 7.996, 12.229]]}, "run_times": ["melt and quench of 2 cells with the learned potential PET-MAD, 64 runs (168 atoms): 2,061 to 5,232 s each on 4 vCPUs (AMD EPYC, Intel Xeon).", "r²SCAN relaxation, 128 runs (168 atoms): 105 to 713 s each on 16 vCPUs (AMD EPYC, Intel Xeon).", "HSE06 single point, 3 runs (168 atoms): 410 to 518 s each on 16 vCPUs (AMD EPYC)."]}